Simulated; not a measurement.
{"formula": "Sr3Co(CN)3", "space_group": "P6_3/m", "property": "doping limits", "method": {"name": "r²SCAN supercells of the charged native defects, at one k-point, corrected for their size, and set against HSE06's band edges", "program": "VASP 6.6.1, with our DFT code for the band edges and the permittivity, and pydefect 0.10.1 for the correction", "known_error": "Where two crystals' limits differed by 0.75 eV or more, the one with the lower value had reached the higher measured carrier density in 26 of 26 p-type pairs, mostly against three oxides, and 36 of 47 n-type ones, and in wide gaps the limits can be too hopeful by 0.7 eV or more."}, "notes": ["A limit is the Fermi level at which the first of these native defects costs nothing, and says nothing of whether a dopant dissolves or is shallow.", "The remaining notes are on the crystal's structure and ground state.", "The gap in r²SCAN is typically 20 to 30% too narrow, by our tests."], "values": {"host_band_gap_eV": 1.69, "p_type_limit_above_valence_band_eV": 0.37, "n_type_limit_below_conduction_band_eV": -0.1, "growth_for_these_limits": "the best for each doping"}, "structure": {"cell": {"a": 8.68, "c": 5.389}, "sites": [["Sr", "6h", 0.372, 0.0655, 0.25], ["Co", "2c", "1/3", "2/3", 0.25], ["C", "6h", 0.1492, 0.6957, 0.25], ["N", "6h", 0.0236, 0.7248, 0.25]], "relaxed_in": "r²SCAN", "starting_structure": "a calculated one from the Materials Project"}, "ground_state": {"method": "r²SCAN", "program": "our DFT code", "energy_above_hull_meV_per_atom": 0, "magnetic_order": "none"}, "notes_on_the_results": {"notes": ["The limits are from vacancies of Sr, Co, C and N; the vacancy of a whole CN group; interstitial Sr, Co, C and N; the antisites Sr on Co, Sr on C, Sr on N, Co on Sr, Co on C, Co on N, C on Sr, C on Co, C on N, N on Sr, N on Co and N on C. Net charges are in brackets, with any spin. The elements' usual charges are no guide here, so each is taken with its electrons paired at growing charges of both signs, up to one that is too great for it, and beyond 4 only as far as its ions' full charges lead. One that involves only Sr keeps its usual charge, though. Unpaired electrons are tried where one of those states has a level for them. A listed state needn't be the defect's stable one anywhere in the gap, and at a high charge may include carriers that the host traps beside it. High spins are tried on an added Co atom, but seldom on those around a defect. A defect that rebuilds its bonds in a way that wasn't calculated may cost less, which would make a limit too hopeful. No group was calculated as an interstitial. The supercell has 60 atoms, and its images lie 10.2 Å apart. There, at one mean-value k-point, away from Γ, VASP relaxed 315 defect structures with PBEsol, and then, with r²SCAN, each defect's best at each charge that it held. A relaxation stops, often at its first step in the second functional, once it is predicted to gain under 4 meV more in the first or 8 meV in the second, and that gain is counted. One that runs out of steps may have up to 50 meV left. The size correction (after Kumagai and Oba) uses a static permittivity of 10.2 to 12.8 by axis.", "Aligned by the mean electrostatic potential, HSE06's valence-band top lies 0.17 eV below r²SCAN's, and its conduction-band bottom 0.29 eV above r²SCAN's, whose gap is 1.22 eV with the supercell's settings. HSE06 may make the gap of a non-magnetic compound of Co far too wide, as it does that of pyrite, FeS₂, by over 1 eV, and the limits then too deep. The chemical potentials are bounded by the crystal's competing phases, calculated in our DFT code with r²SCAN at 0 K, and by N₂ at 1000 K and 1 bar, with free energies from CODATA and the NIST-JANAF tables. Any lower form of its own formula is ignored.", "p-type limit: 0.37 eV, counted from the valence-band top into the gap. With the Fermi level there, interstitial Sr (2+) costs nothing. This is in the growth that favours p-type doping most, with chemical potentials, counted from the elements at 0 K, of −0.96 eV for Sr, 0.00 eV for Co, 0.00 eV for C and −1.49 eV for N, in equilibrium with elemental C, elemental Co and solid SrCN₂ from the Materials Project.", "In that growth, with the Fermi level at the valence-band top, the formation energies, in the order in which the donors would pin it, are −0.74 eV for interstitial Sr (2+), 1.51 eV for Sr on N (3+), 2.88 eV for interstitial C (4+), 1.48 eV for the C vacancy (2+), 1.67 eV for Sr on N (2+, spin 1/2), 2.56 eV for interstitial N (3+, spin 1), 2.74 eV for interstitial C (3+, spin 1/2), 1.98 eV for interstitial Co (2+, spin 3/2), 3.02 eV for the CN vacancy (3+), 2.14 eV for N on Co (2+), 3.26 eV for the Co vacancy (3+), 1.12 eV for the C vacancy (+, spin 1/2), 1.12 eV for C on N (+), 3.47 eV for interstitial Co (3+), 3.59 eV for C on Co (3+), 2.48 eV for interstitial N (2+, spin 1/2), 2.64 eV for interstitial C (2+, spin 1), 4.02 eV for Co on Sr (3+, spin 2), 4.13 eV for C on Sr (3+, spin 1/2), 5.59 eV for N on Sr (4+, spin 1/2), 1.49 eV for N on C (+), 4.51 eV for Sr on Co (3+, spin 1), 3.14 eV for the Co vacancy (2+, spin 1/2), 1.58 eV for the CN vacancy (+, spin 1), 1.58 eV for the N vacancy (+), 4.91 eV for Co on C (3+), 5.02 eV for N on Sr (3+), 3.38 eV for C on Co (2+, spin 1/2), 3.54 eV for Co on Sr (2+, spin 3/2), 1.82 eV for interstitial Co (+, spin 1), 3.77 eV for C on Sr (2+), 4.26 eV for Co on C (2+, spin 1/2), 4.70 eV for Sr on Co (2+, spin 1/2), 4.72 eV for N on Sr (2+, spin 1/2), 2.40 eV for Sr on N (+), 2.53 eV for interstitial N (+), 2.82 eV for N on Co (+, spin 1/2), 3.35 eV for Co on Sr (+, spin 2), 3.41 eV for C on Co (+), 3.60 eV for the Co vacancy (+, spin 1), 3.66 eV for Co on N (+, spin 1/2), 3.92 eV for Co on C (+, spin 1), 4.70 eV for N on Sr (+, spin 1) and 5.84 eV for Sr on Co (+, spin 1). Where a defect costs more at a greater charge, by these energies it never takes that charge with the Fermi level in the gap. For a lower form of Sr on Co (3+, spin 1), Sr on C (2+) and Sr on C (4+) there is only a rough estimate from PBEsol, by which each would pin the Fermi level later. Interstitial Sr (2+) has 6 N at 2.59 Å.", "n-type limit: −0.10 eV, counted from the conduction-band bottom into the gap, and so inside the band. Only with the Fermi level there would the C vacancy (2−) and C on N (−) cost nothing. By HSE06's edges that is too near the edge to tell whether n-type doping is hindered. This is in the growth that favours n-type doping most, with chemical potentials, counted from the elements at 0 K, of −0.57 eV for Sr, 0.00 eV for Co, −0.38 eV for C and −1.49 eV for N, in equilibrium with elemental Co and solid SrCN₂ from the Materials Project.", "In that growth, with the Fermi level at the conduction-band bottom, the formation energies, in the order in which the acceptors would pin it, are 0.19 eV for the C vacancy (2−), 0.10 eV for C on N (−), 0.36 eV for the C vacancy (−, spin 1/2), 1.12 eV for interstitial N (3−), 0.90 eV for interstitial C (2−), 0.95 eV for the Sr vacancy (2−), 1.17 eV for the CN vacancy (2−, spin 1/2), 1.80 eV for the CN vacancy (3−), 2.18 eV for N on C (3−), 2.18 eV for Co on C (3−, spin 1), 1.63 eV for N on C (2−, spin 1/2), 2.49 eV for N on Sr (3−), 1.68 eV for the N vacancy (2−, spin 1/2), 0.84 eV for the CN vacancy (−), 3.53 eV for interstitial C (4−), 1.78 eV for Sr on C (2−), 3.60 eV for C on Sr (4−), 2.04 eV for Co on C (2−, spin 1/2), 3.19 eV for interstitial Co (3−), 3.30 eV for interstitial C (3−, spin 1/2), 3.35 eV for Co on Sr (3−), 4.47 eV for Co on N (4−, spin 1), 3.40 eV for Co on N (3−, spin 3/2), 3.53 eV for C on Sr (3−, spin 1/2), 2.53 eV for interstitial Co (2−, spin 1/2), 1.31 eV for interstitial C (−, spin 1/2), 2.87 eV for Co on Sr (2−, spin 1/2), 7.45 eV for N on Co (5−, spin 1/2), 3.00 eV for Co on N (2−, spin 1), 1.55 eV for N on C (−), 3.14 eV for N on Sr (2−, spin 1/2), 6.41 eV for N on Co (4−, spin 1), 1.63 eV for Sr on C (−, spin 1/2), 1.74 eV for the N vacancy (−), 3.61 eV for Sr on N (2−, spin 1/2), 5.51 eV for C on Co (3−), 3.82 eV for C on Sr (2−), 7.93 eV for Sr on Co (4−, spin 1/2), 5.98 eV for the Co vacancy (3−, spin 1), 2.12 eV for the Sr vacancy (−, spin 1/2), 2.17 eV for interstitial N (−), 6.74 eV for Sr on Co (3−), 2.37 eV for interstitial Co (−), 2.39 eV for Co on C (−, spin 1), 4.92 eV for C on Co (2−, spin 1/2), 5.12 eV for N on Co (2−), 2.97 eV for Co on Sr (−, spin 1), 3.23 eV for Co on N (−, spin 1/2), 6.49 eV for Sr on Co (2−, spin 1/2), 3.25 eV for Sr on N (−, spin 1), 4.51 eV for C on Co (−), 4.59 eV for N on Co (−, spin 1/2), 4.93 eV for the Co vacancy (−, spin 1), 5.03 eV for C on Sr (−, spin 1/2), 5.95 eV for Sr on Co (−) and 6.03 eV for N on Sr (−). Where a defect costs more at a greater charge, by these energies it never takes that charge with the Fermi level in the gap. For a lower form of the Co vacancy (−, spin 1), Sr on C (4−) and a lower form of N on Sr (−) there is only a rough estimate from PBEsol, by which each would pin the Fermi level later. Around the C vacancy (2−), its nearest N (at first 1.24 Å away) moves about 0.55 Å inwards.", "The C vacancy (4+), the C vacancy (3+), the N vacancy (3+), the N vacancy (2+), the CN vacancy (2+), interstitial Co (4+), interstitial N (4+), Sr on N (5+), Sr on N (4+), Co on Sr (4+), Co on N (2+), C on Sr (4+), C on N (3+), C on N (2+), N on Co (4+), N on Co (3+), N on C (3+) and N on C (2+) are left out, since each doesn't hold that charge here, and takes electrons from the valence band or from distant atoms. Interstitial C (+), C on Sr (+), the Co vacancy (2−), the C vacancy (4−), the C vacancy (3−), the N vacancy (3−), Sr on N (3−), Co on C (4−), C on N (3−), C on N (2−), N on Sr (5−), N on Sr (4−), N on Co (6−), N on Co (3−), N on C (5−) and N on C (4−) are left out, since each doesn't hold that charge here, and gives electrons to the conduction band or to distant atoms. Whether a defect holds a charge was tested only in PBEsol or r²SCAN, so a state that is left out might be held with the Fermi level between r²SCAN's band edge and HSE06's. The n-type limit lies beyond r²SCAN's own band edge, so such a state could pin the Fermi level sooner. A hole or an electron in a wide orbital that is made of a band's own states is taken to move with that band's edge from r²SCAN to HSE06. The formation energies above include that change, which is 0.68 eV for the CN vacancy (3+), 0.68 eV for interstitial Co (3+), 0.17 eV for interstitial Co (2+, spin 3/2), 0.17 eV for Co on Sr (+, spin 2), 0.51 eV for Co on Sr (3+, spin 2), 0.34 eV for Co on Sr (2+, spin 3/2), 0.17 eV for Co on C (+, spin 1), 0.34 eV for Co on C (3+), 0.34 eV for Co on C (2+, spin 1/2), 0.17 eV for C on Sr (3+, spin 1/2), 0.34 eV for C on N (+), 0.17 eV for N on Sr (4+, spin 1/2), 0.17 eV for the Sr vacancy (−, spin 1/2), 0.29 eV for the Co vacancy (−, spin 1), 0.88 eV for the Co vacancy (3−, spin 1), 0.59 eV for the CN vacancy (3−), 0.29 eV for the CN vacancy (2−, spin 1/2), 0.29 eV for interstitial Co (2−, spin 1/2), 0.59 eV for Sr on Co (3−), 0.59 eV for Sr on Co (2−, spin 1/2), 1.18 eV for Sr on Co (4−, spin 1/2), 0.29 eV for Sr on N (−, spin 1), 0.59 eV for Sr on N (2−, spin 1/2), 0.59 eV for Co on N (4−, spin 1), 0.17 eV for C on Sr (−, spin 1/2), 0.29 eV for C on Co (2−, spin 1/2), 0.34 eV for N on Sr (−), 1.18 eV for N on Co (4−, spin 1) and 0.88 eV for N on Co (5−, spin 1/2)."]}, "run_times": {"this_property": ["Our DFT code, r²SCAN single point (20 atoms, 45 k-points): 8 s on 4 vCPUs (Intel Xeon 6975P-C).", "Our DFT code, HSE06 single point with band energies (20 atoms, 45 k-points, bands at 1 k-point): 74 s on 16 vCPUs (AMD EPYC).", "Our DFT code, r²SCAN single point with band energies (20 atoms, 96 k-points, bands at 4 k-points): 18 s on 4 vCPUs (AMD EPYC).", "Our DFT code, r²SCAN DFPT Γ-point phonons, permittivity and Born charges with their ground state (20 atoms, 45 k-points, further k-points of its own for the field's response): 50 s on 16 vCPUs (AMD EPYC).", "pydefect, finite-size charge corrections, 461 runs: 1 to 4 s each on 4 vCPUs, summing to 16 min.", "Its runs, timed or not, include those on the perfect crystal, and any on an element, but not those behind its hull of competing phases."]}}